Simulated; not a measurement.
{"material": "GaN with Li on 12.5% of the cation sites and P on 12.5% of the cation sites, stress-free", "series": ["GaN with 6 Li on cation sites and 6 X on cation sites, in a cell of 48 formula units, stress-free: the element X changes", "GaN with n Li on cation sites and n P on cation sites, in a cell of 48 formula units, stress-free: the number n changes"], "method": "Plane-wave PAW DFT in our DFT code, with static nuclei, in a neutral periodic cell of 48 formula units, Ga36Li6P6N48. Structures were searched with the learned potential PET-MAD, which also proposed the steps, and relaxed on r²SCAN+rVV10's forces at the k-point (¼, ¼, ¼). Values in r²SCAN, PBEsol and LDA are each relaxed again in that functional, on its own lattice, and HSE06's are single points on the r²SCAN+rVV10 structures. Energies, gaps and charges are taken on four k-points that include Γ, after a search for lower electronic states, which also tries spin in the main method, and in the others if the gap is narrow. A gap is between the last filled and the first empty level there, a defect's included. The smooth cutoff is centred at 570 eV, or 510 eV in HSE06. The cell's size and c/a are free, and it keeps its hexagonal or cubic shape. The cations are in one fixed quasi-random arrangement. Coordinations are Hoppe's effective ones, with their weighted bond lengths. The layered structure is the wurtzite's own cell, relaxed with each column's mean buckling held at zero, so it needn't be a minimum. Rock salt and zinc blende have a quasi-random arrangement of their own. Two cells' levels are lined up by the mean electrostatic potential at their N atoms. There is no vibrational, surface or interface energy.", "known_errors": ["The checks against measurements give mean differences, for r²SCAN+rVV10 unless another method is named. Our marks were set beforehand. A value's is in brackets, and changes between compositions or stresses have to be within 50% of their size, with 80% going the right way.", "The lattice constant a, against AlScN and GaScN films: 0.8% off on 13 values (mark 1%); the changes are 31% off; 9 of 9 go the right way. This met our marks.", "The ratio c/a, against AlScN, AlBN, GaScN and ZnMgO films: 0.9% off on 20 values (mark 1.5%); the changes are 33% off; 12 of 12 go the right way. This met our marks.", "The HSE06 gap, against AlScN, AlBN, AlYN and ZnMgO films: 12% off on 13 values (mark 10%); the changes are 39% off; 7 of 8 go the right way. This missed our marks.", "The dopant's share past which rock salt is lower than wurtzite, against where it first appears in films: 33% off on 4 values (mark 25%). This missed our marks. It's 49% against 35 to 40% in AlScN, 37% against 58% in ZnMgO, and 19% against 30% in AlCrN.", "Other dopants weren't checked, nor the effects of vacancies or strain.", "VASP's r²SCAN+rVV10 differs by 1% on 7 energies (of 339 meV per formula unit on average).", "In undoped crystals, on 33 energies (of 350 meV per formula unit on average), the differences from the RPA are 3% for r²SCAN+rVV10, 5% for r²SCAN, 9% for PBEsol, 6% for LDA and 4% for HSE06.", "A doped cell's stress-free phases are searched twice, the second time harder. So a lower form may remain.", "Another quasi-random arrangement of the dopants changed 36 energies between phases by 5% on average, and 27 meV per formula unit at most."], "doubts": ["Some of these results are doubtful; see the notes after them."], "energy_over_the_wurtzite_phase_meV_per_formula_unit": {"layered hexagonal (held flat)": {"r²SCAN+rVV10": 353.0, "r²SCAN": 361.4, "PBEsol": 333.8, "LDA": 338.4, "HSE06": 364.9, "methods_agree_on_the_sign": "yes"}, "rock salt": {"r²SCAN+rVV10": 599.0, "PBEsol": 544.4, "LDA": 546.1, "HSE06": 653.1, "methods_agree_on_the_sign": "yes among these, but there is no value in r²SCAN"}, "zinc blende": {"r²SCAN+rVV10": -88.3, "r²SCAN": -85.1, "PBEsol": -78.8, "LDA": -85.5, "HSE06": -78.1, "methods_agree_on_the_sign": "yes"}}, "lowest_of_these": {"r²SCAN+rVV10": "zinc blende", "r²SCAN": "zinc blende", "PBEsol": "zinc blende", "LDA": "zinc blende", "HSE06": "zinc blende"}, "changes": {"from": "GaN, stress-free", "the layered hexagonal (held flat) phase's energy over the wurtzite phase's, in meV per formula unit": {"r²SCAN+rVV10": -137.2, "r²SCAN": -134.0, "PBEsol": -134.3, "LDA": -148.6, "HSE06": -124.8, "methods_agree_on_the_sign": "yes"}, "the rock salt phase's energy over the wurtzite phase's, in meV per formula unit": {"r²SCAN+rVV10": -292.3, "PBEsol": -316.1, "LDA": -334.5, "HSE06": -302.0, "methods_agree_on_the_sign": "yes among these, but there is no value in r²SCAN"}, "the zinc blende phase's energy over the wurtzite phase's, in meV per formula unit": {"r²SCAN+rVV10": -102.0, "r²SCAN": -99.1, "PBEsol": -90.4, "LDA": -96.3, "HSE06": -97.0, "methods_agree_on_the_sign": "yes"}, "the wurtzite phase's gap, in eV": {"r²SCAN+rVV10": -0.94, "r²SCAN": -0.93, "PBEsol": -0.86, "LDA": -0.94, "HSE06": -0.95, "methods_agree_on_the_sign": "yes"}, "the wurtzite phase's last filled and first empty levels, in eV": {"HSE06": [1.17, 0.22]}}, "phases": {"wurtzite": {"search": "PET-MAD relaxed 51 starts, of which 51 kept this phase, and r²SCAN+rVV10 refined 4.", "r²SCAN+rVV10": {"a_A": 3.151, "c_A": 5.151, "c_over_a": 1.635, "mean_u": 0.3832, "least_and_most_buckling_of_a_column_A": [-0.06, 0.86], "volume_per_cation_site_A3": 22.14, "by_element": {"Ga": {"coordination": 3.8, "bond_A": 1.93, "bader_charge_e": 1.66}, "P": {"coordination": 3.7, "bond_A": 1.678, "bader_charge_e": 3.25}, "Li": {"coordination": 3.6, "bond_A": 1.997, "bader_charge_e": 0.88}, "N": {"coordination": 3.4, "bond_A": 1.868, "bader_charge_e": -1.76}}}, "r²SCAN": {"a_A": 3.159, "c_A": 5.164}, "PBEsol": {"a_A": 3.156, "c_A": 5.163}, "LDA": {"a_A": 3.125, "c_A": 5.115}, "gap_eV": {"r²SCAN+rVV10": 1.43, "r²SCAN": 1.43, "PBEsol": 1.03, "LDA": 1.19, "HSE06": 2.31}}, "layered hexagonal (held flat)": {"r²SCAN+rVV10": {"a_A": 3.272, "c_A": 4.61, "c_over_a": 1.409, "mean_u": 0.5, "least_and_most_buckling_of_a_column_A": [0.0, 0.0], "volume_per_cation_site_A3": 21.37, "by_element": {"Ga": {"coordination": 3.6, "bond_A": 1.937, "bader_charge_e": 1.69}, "P": {"coordination": 3.7, "bond_A": 1.686, "bader_charge_e": 3.35}, "Li": {"coordination": 3.9, "bond_A": 2.031, "bader_charge_e": 0.88}, "N": {"coordination": 3.3, "bond_A": 1.874, "bader_charge_e": -1.79}}}, "r²SCAN": {"a_A": 3.275, "c_A": 4.64}, "PBEsol": {"a_A": 3.283, "c_A": 4.605}, "LDA": {"a_A": 3.252, "c_A": 4.56}, "gap_eV": {"r²SCAN+rVV10": 0.85, "r²SCAN": 0.84, "PBEsol": 0.47, "LDA": 0.6, "HSE06": 1.66}, "last_filled_and_first_empty_levels'_shifts_from_the_wurtzite_phase_eV": {"HSE06": [0.16, -0.49]}}, "rock salt": {"search": "PET-MAD relaxed 59 starts, of which 42 kept this phase, and r²SCAN+rVV10 refined 4.", "r²SCAN+rVV10": {"a_A": 4.188, "volume_per_cation_site_A3": 18.36, "by_element": {"Ga": {"coordination": 5.3, "bond_A": 2.067, "bader_charge_e": 1.73}, "P": {"coordination": 5.2, "bond_A": 1.825, "bader_charge_e": 3.1}, "Li": {"coordination": 5.6, "bond_A": 2.18, "bader_charge_e": 0.89}, "N": {"coordination": 4.9, "bond_A": 2.018, "bader_charge_e": -1.79}}}, "PBEsol": {"a_A": 4.2}, "LDA": {"a_A": 4.159}, "gap_eV": {"r²SCAN+rVV10": 1.45, "PBEsol": 1.04, "LDA": 1.09, "HSE06": 2.24}, "last_filled_and_first_empty_levels'_shifts_from_the_wurtzite_phase_eV": {"HSE06": [-0.57, -0.64]}}, "zinc blende": {"search": "PET-MAD relaxed 51 starts, of which 51 kept this phase, and r²SCAN+rVV10 refined 2.", "r²SCAN+rVV10": {"a_A": 4.434, "volume_per_cation_site_A3": 21.79, "by_element": {"Ga": {"coordination": 3.8, "bond_A": 1.927, "bader_charge_e": 1.65}, "P": {"coordination": 3.7, "bond_A": 1.67, "bader_charge_e": 3.43}, "Li": {"coordination": 3.8, "bond_A": 1.993, "bader_charge_e": 0.87}, "N": {"coordination": 3.4, "bond_A": 1.864, "bader_charge_e": -1.78}}}, "r²SCAN": {"a_A": 4.444}, "PBEsol": {"a_A": 4.443}, "LDA": {"a_A": 4.401}, "gap_eV": {"r²SCAN+rVV10": 1.31, "r²SCAN": 1.3, "PBEsol": 0.91, "LDA": 1.09, "HSE06": 2.19}, "last_filled_and_first_empty_levels'_shifts_from_the_wurtzite_phase_eV": {"HSE06": [-0.1, -0.22]}}}, "r²SCAN+rVV10_structure_of_the_wurtzite_phase": {"cell_A": [[9.452, 0.0, 0.0], [0.0, 10.914, 0.0], [0.0, 0.0, 10.302]], "fractional_positions": {"Ga": "0.9861 0.9969 0.0040; 0.1712 0.2537 0.9994; 0.0041 0.1697 0.2567; 0.1703 0.4160 0.2584; 0.0144 0.9942 0.5036; 0.1813 0.2388 0.5124; 0.0078 0.1652 0.7523; 0.1778 0.4119 0.7438; 0.9975 0.5008 0.9969; 0.9868 0.6660 0.2532; 0.1639 0.9148 0.2454; 0.0099 0.5008 0.5059; 0.1708 0.7507 0.5030; 0.0084 0.6672 0.7469; 0.1803 0.9047 0.7636; 0.3316 0.1605 0.2445; 0.4973 0.4154 0.2541; 0.4954 0.2371 0.5132; 0.3236 0.5092 0.0060; 0.4660 0.7631 0.9490; 0.4965 0.9274 0.2571; 0.5058 0.7473 0.5020; 0.5249 0.9137 0.7215; 0.8278 0.2561 0.9987; 0.6634 0.1656 0.2476; 0.6717 0.0007 0.4968; 0.8360 0.2402 0.5070; 0.6555 0.1736 0.7534; 0.8352 0.4149 0.7476; 0.6614 0.5044 0.9917; 0.8130 0.7588 0.9987; 0.8249 0.9238 0.2536; 0.6647 0.4934 0.5070; 0.8432 0.7521 0.5042; 0.6701 0.6627 0.7442; 0.8442 0.9185 0.7544", "P": "0.1392 0.7546 0.0045; 0.4950 0.2633 0.0040; 0.3534 0.6637 0.2626; 0.3382 0.4932 0.5052; 0.8387 0.4165 0.2583; 0.6730 0.6561 0.2635", "Li": "0.3261 0.0140 0.9945; 0.3359 0.9978 0.4705; 0.3466 0.1670 0.7708; 0.4987 0.4132 0.7429; 0.3320 0.6607 0.7327; 0.6407 0.0099 0.9925", "N": "0.9908 0.0076 0.1911; 0.1652 0.2563 0.1896; 0.0062 0.1674 0.4425; 0.1889 0.4257 0.4439; 0.0175 0.9977 0.6933; 0.1693 0.2476 0.6939; 0.9976 0.1685 0.9449; 0.1647 0.4225 0.9390; 0.9816 0.4898 0.1997; 0.1034 0.7649 0.1568; 0.0042 0.6618 0.4358; 0.1662 0.9056 0.4294; 0.0049 0.4977 0.6899; 0.1672 0.7486 0.6837; 0.9989 0.6706 0.9441; 0.1409 0.8910 0.9474; 0.3308 0.9939 0.1875; 0.5042 0.2578 0.1756; 0.3377 0.1731 0.4272; 0.4853 0.4247 0.4411; 0.3602 0.9808 0.7899; 0.5008 0.2485 0.6875; 0.3543 0.1971 0.9637; 0.4934 0.4159 0.9700; 0.3345 0.5139 0.2014; 0.5199 0.7045 0.2153; 0.3462 0.6387 0.4365; 0.5113 0.9070 0.4397; 0.3309 0.4960 0.6569; 0.5100 0.7450 0.6827; 0.2906 0.6788 0.9636; 0.4683 0.9283 0.9025; 0.6622 0.0016 0.1895; 0.8308 0.2770 0.1971; 0.6692 0.1703 0.4331; 0.8398 0.4142 0.4206; 0.6861 0.0075 0.6840; 0.8365 0.2477 0.6932; 0.6431 0.1987 0.9502; 0.8305 0.4245 0.9392; 0.6908 0.5023 0.2105; 0.8020 0.7358 0.1981; 0.6797 0.6570 0.4241; 0.8406 0.9154 0.4396; 0.6775 0.5000 0.6850; 0.8383 0.7494 0.6900; 0.6461 0.6705 0.9377; 0.8212 0.9191 0.9393"}}, "notes_on_the_results": {"doubts": ["In r²SCAN, the rock salt phase distorted past our own limit of 0.40 Å rms. It ended 1.05 Å rms from that lattice's sites."]}, "run_times": ["one phase's search with PET-MAD, and its r²SCAN+rVV10 relaxations in our DFT code, 6 runs (96 atoms): 137 to 701 s each on 8 vCPUs (AMD EPYC 9755, Intel Xeon).", "one route's r²SCAN+rVV10 relaxations and elastic bands in our DFT code, with starts and steps from PET-MAD (96 atoms): 1,624 s on 8 vCPUs (AMD EPYC 9755).", "r²SCAN+rVV10 single points in our DFT code, with a search for lower electronic states and Bader charges (96 atoms): 719 s on 8 vCPUs (AMD EPYC 9755).", "the phases, bands and saddle relaxed again in r²SCAN, in our DFT code, with steps from PET-MAD (96 atoms): 4,585 s on 8 vCPUs (AMD EPYC 9755).", "r²SCAN single points in our DFT code, with a search for lower electronic states (96 atoms): 297 s on 8 vCPUs (AMD EPYC 9755).", "the phases, bands and saddle relaxed again in PBEsol, in our DFT code, with steps from PET-MAD (96 atoms): 2,259 s on 8 vCPUs (AMD EPYC 9755).", "PBEsol single points in our DFT code, with a search for lower electronic states (96 atoms): 432 s on 8 vCPUs (AMD EPYC 9755).", "the phases, bands and saddle relaxed again in LDA, in our DFT code, with steps from PET-MAD (96 atoms): 710 s on 8 vCPUs (AMD EPYC 9755).", "LDA single points in our DFT code, with a search for lower electronic states (96 atoms): 353 s on 8 vCPUs (AMD EPYC 9755).", "HSE06 single points in our DFT code, with a search for lower electronic states (96 atoms): 101 s on one H100."]}